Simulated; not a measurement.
{"formula": "MgRh2Sn2", "space_group": "P4/mbm", "property": "relaxed structure and formation energy", "method": {"name": "r²SCAN", "program": "dft", "known_error": "On alloys and other crystals with few anions or none in our tests, it missed measured formation enthalpies by 0.05 eV per atom and volumes by 1.5% on average. Its competing phases and elements may have used any of our builds. Put on one zero, their energies agreed within 0.13 meV per atom in nine of ten, but about one magnetic run in fifty ended in another state."}, "notes": ["A learned potential took the relaxation's first steps, and DFT finished it. No distortion of lower symmetry was looked for, except any that an order of spins or orbitals brings, so the crystal may be unstable against one.", "The values with spin–orbit coupling rest on a further run, with no atom moved. All the others leave it out.", "The hull is built from a list of measured and predicted phases of these elements, in the same method. Most of those were relaxed by a learned potential and then loosely by DFT, which in a few left the potential's cell as it was.", "In our tests the cohesive energies of 22 transition metals missed by 0.4 eV per atom on average, and a compound carries its elements' errors in proportion.", "The states at the Fermi level are averaged over about 0.1 eV.", "The formation energy is relative to hcp Mg, fcc Rh and grey Sn.", "Our list of phases has no other structure of this formula, so none was compared.", "r²SCAN puts grey tin, the reference for Sn, about 0.1 eV per atom too far below white tin, the metal (against the real difference in Mehl et al., arXiv:2010.07168). So a metal's formation energy can be about 0.1 eV too high for each Sn atom, as our fit to measured intermetallics also finds, with a wide scatter. That changes its energy above the hull only where elemental Sn is a competing phase."], "values": {"formation_energy_eV_per_atom": -0.452, "energy_above_hull_meV_per_atom": 93, "cohesive_energy_eV_per_atom": 4.27, "band_gap_eV": 0.0, "states_at_fermi_level_per_eV_per_atom": 0.23, "unenhanced_sommerfeld_coefficient_mJ_per_K2_per_mol_of_atoms": 0.55, "density_g_per_cm3": 8.63, "volume_Å3_per_atom": 17.99, "magnetic_order": "none", "formation_energy_with_spin_orbit_eV_per_atom": -0.447, "band_gap_with_spin_orbit_eV": 0.0, "states_at_fermi_level_with_spin_orbit_per_eV_per_atom": 0.23, "dimensions_of_bonding": 3, "is_polar": false, "nearest_neighbours_Å": {"Rh–Sn": 2.69, "Mg–Rh": 2.77}, "neighbours": {"Mg": "4 Rh at 2.77 Å, 8 Sn at 3.24 Å and 2 Mg at 3.44 Å", "Rh": "6 Sn (2 at 2.69 and 4 at 2.76 Å), 2 Mg at 2.77 Å and 1 Rh at 2.96 Å", "Sn": "6 Rh (2 at 2.69 and 4 at 2.76 Å), 1 Sn at 3.14 Å and 4 Mg at 3.24 Å"}, "lowest_mixture_of_other_formulas": [{"formula": "MgRh2Sn", "space_group": "Fm-3m", "share_of_atoms": 0.533, "formation_energy_eV_per_atom": -0.668, "structure_is_from": "the Materials Project"}, {"formula": "MgRhSn2", "space_group": "Cmcm", "share_of_atoms": 0.267, "formation_energy_eV_per_atom": -0.402, "structure_is_by_analogy": true}, {"formula": "RhSn2", "space_group": "Fm-3m", "share_of_atoms": 0.2, "formation_energy_eV_per_atom": -0.407, "structure_is_by_analogy": true}], "energy_above_that_mixture_meV_per_atom": 93}, "structure": {"cell": {"a": 7.231, "c": 3.44}, "sites": [["Mg", "2a", 0, 0, 0], ["Rh", "4g", 0.1445, 0.6445, 0], ["Sn", "4h", 0.3467, 0.8467, 0.5]], "relaxed_in": "r²SCAN", "before_relaxation": {"source": "a calculated one from the Alexandria database", "space_group": "P4/mbm", "cell": {"a": 7.284, "c": 3.477}, "sites": [["Mg", "2a", 0, 0, 0], ["Rh", "4g", 0.1444, 0.6444, 0], ["Sn", "4h", 0.346, 0.846, 0.5]]}}, "notes_on_the_results": {"notes": ["No lower state came from starting with parallel spins.", "Its electrons could fill whole bands, but these overlap the next by at least 1.29 eV."]}, "run_times": {"relaxation_and_ground_state": ["The learned potential PET-MAD, first guess at the structure, which DFT may not use (10 atoms): 12 s on 4 vCPUs (Intel Xeon).", "r²SCAN single point, 5 runs (10 atoms): from 12 s (180 k-points, light settings) to 27 s (504 k-points) on 4 vCPUs (Intel Xeon), summing to 95 s.", "r²SCAN relaxation (10 atoms, 275 k-points, 7 steps): 12 s on 16 vCPUs (Intel Xeon).", "r²SCAN single point with band energies (10 atoms, 252 k-points, bands at 148 k-points): 10 s on 16 vCPUs (Intel Xeon).", "r²SCAN single point with density of states (10 atoms, 108 k-points, 864-point k-mesh for the density of states): 23 s on 4 vCPUs (Intel Xeon).", "r²SCAN+SOC single point with density of states (10 atoms, 108 k-points, 864-point k-mesh for the density of states): 38 s on 16 vCPUs (Intel Xeon).", "Together these used 25 vCPU-minutes."]}}